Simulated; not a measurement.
{"formula": "Sm2PdO4", "space_group": "Cmce", "property": "effective masses", "method": {"name": "r²SCAN without spin–orbit coupling or phonons, as the bare bands' conductivity masses, averaged over each edge's carriers at 300 K", "program": "Our DFT code and BoltzTraP2 26.3.1"}, "notes": ["A carrier's mass is the harmonic mean over directions.", "The distance to the next band is the least at one k-point, among the states within 0.1 eV of the edge.", "Real 4f levels, which are left out, can lie within the gap, and then take the place of a band edge.", "Values are capped at 50 mₑ. A heavier mass is only rough, and the interpolation's noise can make it far too light.", "Coordinates of k are in the reciprocal axes of the conventional cell.", "The remaining notes are on the crystal's structure and ground state.", "Sm is calculated as trivalent, with its 4f electrons held in the core, so their moment and levels are left out. Its PAW file is pslibrary's, regenerated with an added f projector that was set by agreement with VASP.", "Sm's empty 4f level may really lie below the conduction band, and narrow the gap."], "caution": "Some of these results are doubtful; see the notes after them.", "structure": {"cell": {"a": 12.335, "b": 5.628, "c": 5.625}, "sites": [["Sm", "8d", 0.344, 0, 0], ["Pd", "4a", 0, 0, 0], ["O", "8e", 0.25, 0.2404, 0.25], ["O", "8f", 0, 0.1886, 0.6886]], "relaxed_in": "r²SCAN", "starting_structure": "a calculated one from the Alexandria database"}, "values": {"electron_mass_mₑ": 1.8, "electron_masses_by_direction_mₑ": {"along c": 1.2, "along b": 1.2, "along a": "over 50"}, "electron_density_of_states_mass_mₑ": 4.1, "effective_density_of_conduction_states_at_300_K_per_cm3": 2.1e+20, "conduction_bottom_at": "zone-boundary point k = (1, 0, 0)", "distance_to_the_next_conduction_band_eV": 3.09, "hole_mass_mₑ": 2.1, "hole_masses_by_direction_mₑ": {"along c": 1.4, "along b": 1.4, "along a": 49}, "hole_density_of_states_mass_mₑ": 13, "effective_density_of_valence_states_at_300_K_per_cm3": 1.2e+21, "valence_top_at": "near k = (0, 0.6, 0.41)", "distance_to_the_next_valence_band_eV": 0.0}, "ground_state": {"method": "r²SCAN", "program": "our DFT code", "energy_above_hull_meV_per_atom": 17, "magnetic_order_without_4f_moments": "none"}, "notes_on_the_results": {"notes": ["Electrons, whose edge lies at the zone-boundary point k = (1, 0, 0): 1.19 mₑ along c, 1.19 along b and 330 along a, with a harmonic mean of 1.78. Their density-of-states mass, with all bands and valleys, is 4.12 mₑ. At the edge's own wavevector, the next band lies 3.17 eV higher. Among the states within 0.1 eV of the edge, that vertical distance falls to about 3.09 eV.", "HSE06 puts the valence top at zone-boundary point k = (0.5, 0.5, 0.5), so the holes' masses may differ from these.", "The gap of these bands, 0.49 eV, is well under HSE06's, 1.68, so their edges may be other states than the real ones, or have other shapes.", "The remaining notes are on the crystal's structure and ground state.", "In r²SCAN, a gap as narrow as this crystal's is often half the real one, or less."], "on_the_method": {"known_error": "These bands' gap is far from HSE06's, which our tests don't cover, and a light band's mass can then be off by a factor of two or more."}}, "run_times": {"this_property": ["Our DFT code, r²SCAN single point with band energies, 2 runs (14 atoms, 128 k-points): 15 s (bands at 2 k-points) and 31 s (bands at 58 k-points) on 4 vCPUs (Intel Xeon).", "Our DFT code, r²SCAN single point with band energies, 5 runs (14 atoms, 128 k-points): from 13 s (bands at 260 k-points) to 27 s (bands at 288 k-points) on 16 vCPUs (Intel Xeon), summing to 1.7 min.", "BoltzTraP2, band interpolation and Boltzmann transport (14 atoms, 5 bands, 826 irreducible k-points): 24 s on 4 vCPUs (Intel Xeon).", "Together these used 32 vCPU-minutes."]}}